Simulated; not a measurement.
{"formula": "Ba2Bi2O5", "space_group": "P2_1/c", "property": "core-level binding energy in X-ray photoemission", "of": {"line": "Bi 4f7/2"}, "method": {"name": "HSE06 without the valence electrons' spin–orbit coupling, with a core electron taken out of one atom in a supercell of 36 atoms, and the valence electrons relaxed (ΔSCF)", "program": "dft", "known_error": "In our tests without moments, this calculation in HSE06 put 15 measured lines of elements past Ti too low by 0.4 to 2.8 eV, so only differences between one element's crystals should be set against measurements."}, "notes": ["The hole leaves the supercell charged. The DFT code adds 0.50 eV for its periodic images, with the electrons' permittivity of 4.4 to 5.2 that it gives in r²SCAN.", "Counted from the valence band's top, an energy tells as much of that top as of the atom's charge, and a spectrum that is counted from the Fermi level would lie higher.", "The energies are the calculation's own, with no measured line to set their scale. In the supercell, the DFT code's search for a lower state of the electrons was off. Satellites, vibrations and surfaces are left out.", "The remaining notes are on the crystal's structure and ground state.", "With spin–orbit coupling a gap in r²SCAN is usually too narrow, so it needn't be nearer the real one than the gap without."], "caution": "The crystal's structure or ground state is in some doubt; see the notes after the results.", "values": {"binding_energy_from_the_valence_band_top_eV": 155.45, "counted_from": "the valence band's top"}, "structure": {"cell": {"a": 7.415, "b": 7.543, "c": 6.167, "beta": 100.4}, "sites": [["Ba", "4e", 0.3664, 0.0759, 0.2243], ["Bi", "4e", 0.1293, 0.6199, 0.2298], ["O", "2a", 0, 0, 0], ["O", "4e", 0.3089, 0.7313, 0.961], ["O", "4e", 0.3138, 0.0874, 0.7567]], "relaxed_in": "r²SCAN", "starting_structure": "a calculated one from the Materials Project"}, "ground_state": {"method": "r²SCAN", "program": "dft", "energy_above_hull_meV_per_atom": 0, "magnetic_order": "none"}, "notes_on_the_results": {"notes": ["The same calculation in plain r²SCAN gives 157.12 eV. Part of that difference is the core's own, and alike in all of the element's crystals.", "The remaining notes are on the crystal's structure and ground state.", "Learned potentials relaxed some other structures of this formula and put them higher, and DFT didn't calculate them, so one may still be lower.", "Without spin–orbit coupling, a wide gap in r²SCAN of an oxide of Bi is typically within about 10% of the measured edge of absorption."]}, "run_times": {"this_property": ["HSE06 single point (18 atoms, 16 k-points): 19 s on 16 vCPUs (AMD EPYC).", "r²SCAN DFPT permittivity and Born charges with their ground state (18 atoms, 60 k-points, 60-point k-mesh for the density and further k-points of its own for the field's response): 25 s on 16 vCPUs (AMD EPYC).", "pydefect, image-charge correction: 2 s on 4 vCPUs (AMD EPYC).", "HSE06 ΔSCF core-level binding energy from a ground state and a spin-polarised core-hole run (36 atoms, 8 k-points): 21 min on 16 vCPUs (AMD EPYC).", "r²SCAN single point (18 atoms, 16 k-points): 6 s on 4 vCPUs (AMD EPYC).", "r²SCAN ΔSCF core-level binding energy from a ground state and a spin-polarised core-hole run (36 atoms, 8 k-points): 38 s on 16 vCPUs (AMD EPYC).", "Together these used 6.0 vCPU-hours."]}}